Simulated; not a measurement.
{"formula": "C10H14F6N2O4V2", "space_group": "P-1", "property": "magnetic ground state among collinear orders", "method": {"name": "r²SCAN+rVV10", "program": "dft", "known_error": "On insulators without a U in our tests, it told rightly whether a magnet has a net moment or is an antiferromagnet in 124 of 135, missed measured ordered moments by 0.4 μB on average, and gave an order to 9 of 22 that really have none. Its competing phases and elements may have used any of our builds. Put on one zero, their energies agreed within 0.13 meV per atom in nine of ten, but about one magnetic run in fifty ended in another state."}, "notes": ["The formula unit of a net moment is VC₅O₂NH₇F₃.", "The moments are spins alone, and a site's is that within a sphere whose radius is about 0.4 of its atom's shortest bond.", "A label such as O2 counts that element's sites, in the structure's order.", "Without a U, the gap in r²SCAN+rVV10 of a compound with moments on an open d shell can be several times too narrow."], "caution": "Some of these results are doubtful; see the notes after them.", "values": {"magnetic_order": "ferromagnetic", "kind_of_order_is_decided_in_this_method": false, "net_moment_μB_per_formula_unit": 1.0, "magnetisation_T": 0.067, "site_moments_μB": {"V": 0.72, "O2": -0.11}, "list_of_orders": [{"order": "spins opposed in none of the V–V pairs at 3.34 Å, none at 5.34 Å, none at 5.46 Å and all at 7.58 Å", "energy_meV_per_magnetic_atom": 0.0}, {"order": "parallel spins", "energy_meV_per_magnetic_atom": 0}, {"order": "spins opposed in none of the V–V pairs at 3.34 Å, all at 5.34 Å, none at 5.46 Å and all at 7.58 Å", "energy_meV_per_magnetic_atom": 0.0}, {"order": "spins opposed in none of the V–V pairs at 3.34 Å, all at 5.34 Å, none at 5.46 Å and none at 7.58 Å", "energy_meV_per_magnetic_atom": 0.0}, {"order": "spins opposed in all of the V–V pairs at 3.34 Å, none at 5.34 Å, none at 5.46 Å and all at 7.58 Å", "energy_meV_per_magnetic_atom": 0.5}]}, "structure": {"cell": {"a": 5.456, "b": 7.158, "c": 9.331, "alpha": 101.96, "beta": 98.72, "gamma": 95.44}, "sites": [["N", "2i", 0.0148, 0.1631, 0.221], ["H", "2i", 0.0255, 0.0613, 0.2866], ["H", "2i", 0.1077, 0.2355, 0.5758], ["H", "2i", 0.2704, 0.7223, 0.6851], ["H", "2i", 0.2505, 0.3993, 0.5061], ["H", "2i", 0.2968, 0.477, 0.8387], ["H", "2i", 0.3076, 0.2889, 0.9613], ["H", "2i", 0.3047, 0.0562, 0.1271], ["V", "2i", 0.4152, 0.794, 0.3723], ["C", "2i", 0.0034, 0.4281, 0.0464], ["C", "2i", 0.1511, 0.711, 0.7663], ["C", "2i", 0.1609, 0.577, 0.853], ["C", "2i", 0.1751, 0.2939, 0.0371], ["C", "2i", 0.1773, 0.1636, 0.1267], ["O", "2i", 0.2563, 0.2749, 0.5354], ["O", "2i", 0.4359, 0.719, 0.2006], ["F", "2i", 0.0861, 0.8742, 0.345], ["F", "2i", 0.2598, 0.5844, 0.4348], ["F", "2i", 0.4246, 0.9441, 0.6025]], "relaxed_in": "r²SCAN+rVV10", "starting_structure": "a measured one from the Crystallography Open Database"}, "ground_state": {"method": "r²SCAN+rVV10", "program": "dft", "energy_above_hull_meV_per_atom": 145}, "notes_on_the_results": {"notes": ["By their coarse meshes of k-points, the list's energies can be several meV off.", "The lowest orders that were compared lie within 1 meV per magnetic atom of each other, so in this method the crystal would order only below about 10 K, if at all, unless other pairs of spins couple more strongly.", "The magnetic order is undecided, since the lowest states are too close to rank with confidence. One of them has opposed spins and no net moment, and the values are for another.", "This is the lowest state found from 17 collinear starts. The list's distances and energies, per V, are from rougher runs with fewer k-points, on the structure relaxed from parallel spins. With the full k-points, and relaxed only where that promised a gain, the best other state lies within 0.1 meV per V of it. The list leaves out further states, from +0.1 up."]}}